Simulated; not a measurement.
{"material": "amorphous SiO₂/largely crystalline HfO₂ with an oxide layer of 75% Nd and 25% In", "family": "dipole layers between amorphous silica and largely crystalline hafnia", "design": {"dopant": "In", "codopant": "Nd", "share": 75}, "added_cations_1e14_per_cm2": {"In": 1.81, "Nd": 5.44}, "method": "Learned potentials made this structure. NEP89 quenched the two films, and PET-MAD relaxed them, and then, with every mass set to 25 u, melted the middle of the stack at 5000 K, held it at 3200 K for 4.5 ps, cooled it to 1400 K in 9 ps and then to 100 K, and relaxed it. r²SCAN in our DFT code at 500 eV (PAW, Γ point, dipole correction) then relaxed it for up to 12 steps, towards 0.12 eV/Å. Atoms tagged 0 stayed where the potentials put them, and those tagged 2 moved as one body. The undoped stacks' and crystalline oxides' values were calculated beforehand in our DFT code, with the same PAW files. A threshold shift is the vacuum step of a blank, which is the same stack with a layer of HfO₂, less this stack's. The learned potential is poor for open 4f shells, so it melted La in place of Nd, and only the DFT relaxation tells the two apart. There Nd is trivalent, with its 4f electrons held in the core, so their levels are left out of the gap.", "check_against_measurements": "This method missed its check: for six elements, differences between mean shifts were 0.32 V off, where 0.25 was allowed and predicting no change gives 0.44. That supports a large change's direction, and not its size. The other quantities are unchecked. No measured shift was compared for In. No measured shift was compared for Nd.", "limits": "There is no silicon channel, gate metal or fixed charge, and the layer was put at the interface by hand. The potentials have no explicit long-range electrostatics. PET-MAD's energies favour large dipoles more than r²SCAN's do, so it probably exaggerates differences between layers. The slab's free faces can set its gap. The melt's height is fixed by an assumed volume for each oxide, which the added thickness mostly repeats.", "note": "This is one small glass. Its step scatters from glass to glass by 0.6 to 1.2 V, depending on the layer, so only the mean of many is a prediction. A state's shares are as our DFT code divides it among the atoms, and another division would give other shares.", "caution": "Some of these results are doubtful; see the notes after them.", "zero_of_the_shifts": "The blank only adds HfO₂ to HfO₂, which should shift nothing, yet its vacuum step lies 0.26 ± 0.05 V from that of the stack with no layer, for an unknown cause. So the zero of these shifts is unsure by about that much, and those from the blank were mostly more negative than the measured ones.", "threshold_shift_of_all_cells_V": {"mean": -0.506, "standard_error": 0.07, "cells": 128, "mean_from_the_stack_with_no_layer": -0.242}, "r2SCAN": {"vacuum_step_hafnia_less_silica_eV": -3.012, "slab_gap_eV": 3.36, "highest_filled_state_shares": {"Si": 0.03, "O": 0.95, "Hf": 0.0, "Nd": 0.02, "In": 0.0}, "lowest_empty_state_shares": {"Si": 0.0, "O": 0.41, "Hf": 0.55, "Nd": 0.01, "In": 0.03}, "threshold_shift_V": 0.707, "largest_force_left_eV_per_angstrom": 0.063, "dopants": {"In": {"effective_coordination_number": 5.0, "oxygen_bond_angstrom": 2.149, "share_of_its_oxygens_on_Si": 0.73, "share_of_its_oxygens_on_Hf": 0.36}, "Nd": {"effective_coordination_number": 5.2, "oxygen_bond_angstrom": 2.386, "share_of_its_oxygens_on_Si": 0.62, "share_of_its_oxygens_on_Hf": 0.47}}, "Si_O_Si_bridges": 39, "oxygens_on_one_Si": 18, "O_O_bonds": 0}, "structure_from_the_learned_potentials": {"cell_angstrom": [10.5, 10.5, 30.0], "elements": "Si O Si Si Si O O Si O O Si O O O O O Si O Si O O O O Si O Si Si O O O O Si O O O Si Si Si O O O Si Si Si Si O Si O O O O O O Si O O Si O O O O O O O O O Si O O Si O O Hf Hf O O O O Hf O Hf O O O O O O O Hf O O O O Hf Hf O O O Hf Hf O O Hf Hf O O O Hf O O O O O O O Hf Hf O Hf O O O O O O O O Hf O Hf O Hf Hf O O Hf O Hf O Hf O Hf Hf O Nd In O O O O In O O O Nd Nd Nd Nd O O Nd O O O", "tags": "00010100000110000111010101100011010000111011011010101100001101001110101121222121112211121121222212212221221122112221221111221112121121122122111111111111111111111111", "positions_angstrom": [[4.517, 4.554, 6.49], [3.075, 4.313, 7.183], [4.161, 9.939, 6.507], [3.924, 9.676, 11.469], [8.043, 7.101, 6.573], [1.256, 3.6, 12.579], [4.951, 3.144, 5.834], [3.866, 0.668, 8.988], [1.1, 3.578, 8.85], [8.564, 9.489, 8.939], [5.426, 1.963, 6.85], [7.711, 10.366, 11.27], [10.167, 2.342, 15.492], [9.339, 2.092, 8.578], [1.422, 2.11, 6.743], [8.844, 5.83, 5.976], [1.598, 0.598, 7.323], [5.321, 9.567, 12.306], [2.574, 3.268, 13.402], [4.19, 0.499, 10.542], [9.036, 8.365, 6.635], [6.199, 1.434, 12.894], [6.899, 2.22, 7.416], [4.577, 6.905, 13.814], [2.257, 0.732, 8.802], [6.509, 6.61, 11.288], [8.481, 9.099, 10.545], [7.51, 6.721, 8.07], [4.508, 1.939, 8.204], [8.569, 0.456, 6.681], [1.095, 10.037, 14.725], [3.852, 3.611, 15.912], [5.689, 4.797, 7.597], [7.303, 5.4, 11.932], [2.621, 10.382, 6.288], [6.006, 6.187, 8.369], [9.541, 4.578, 6.692], [8.461, 1.982, 7.197], [2.652, 10.028, 12.52], [5.742, 6.094, 9.938], [9.919, 8.796, 11.206], [9.264, 9.726, 7.471], [9.094, 3.343, 14.831], [4.57, 9.311, 15.773], [1.624, 3.633, 7.297], [5.217, 5.623, 14.622], [6.706, 10.433, 12.528], [5.227, 0.574, 6.036], [9.245, 3.608, 13.222], [0.638, 4.596, 6.433], [7.478, 10.01, 13.931], [5.017, 7.252, 7.648], [2.307, 1.747, 14.027], [2.401, 0.136, 13.98], [9.304, 4.631, 8.325], [4.519, 5.859, 5.499], [5.155, 7.275, 6.022], [0.322, 10.137, 7.516], [3.286, 8.397, 10.782], [5.043, 2.902, 15.148], [6.736, 7.377, 5.638], [0.081, 5.848, 12.163], [4.384, 8.617, 5.601], [4.37, 9.854, 8.147], [3.908, 3.521, 12.607], [9.815, 3.629, 10.772], [10.324, 4.27, 12.186], [8.979, 3.137, 6.175], [2.96, 7.023, 13.854], [10.008, 3.449, 9.21], [5.271, 6.93, 12.358], [7.193, 7.882, 20.726], [3.675, 2.887, 22.981], [1.797, 6.555, 20.401], [8.918, 1.476, 22.495], [3.677, 1.515, 24.455], [1.928, 4.005, 22.678], [1.964, 10.258, 18.6], [0.176, 2.89, 22.976], [5.109, 4.834, 19.52], [5.444, 1.103, 20.287], [3.688, 7.61, 20.659], [5.424, 1.476, 22.495], [3.673, 6.775, 24.426], [3.286, 2.538, 17.001], [0.14, 5.392, 20.684], [3.638, 2.505, 20.653], [1.93, 9.262, 22.667], [5.598, 6.574, 20.352], [4.033, 4.896, 16.962], [7.176, 4.335, 24.499], [0.208, 2.603, 20.903], [3.672, 4.333, 24.501], [0.179, 8.145, 22.947], [5.424, 5.483, 24.065], [8.924, 4.002, 22.684], [7.372, 0.197, 20.054], [3.682, 9.571, 24.485], [8.928, 0.22, 24.073], [0.232, 9.06, 18.871], [5.424, 4.003, 22.689], [0.178, 4.335, 24.494], [7.178, 8.142, 22.951], [3.698, 3.523, 18.827], [0.175, 6.775, 24.419], [5.421, 6.73, 22.473], [1.799, 7.66, 18.678], [8.924, 6.565, 20.392], [5.433, 9.26, 22.67], [1.928, 6.735, 22.469], [5.198, 10.174, 18.838], [9.802, 9.985, 17.31], [7.173, 1.517, 24.456], [0.18, 9.572, 24.485], [0.178, 1.516, 24.446], [8.894, 1.428, 20.421], [3.68, 8.142, 22.948], [7.173, 6.775, 24.427], [7.114, 3.932, 19.142], [0.53, 5.024, 17.446], [5.577, 2.451, 18.779], [7.145, 2.615, 20.878], [8.92, 6.731, 22.47], [7.182, 9.572, 24.49], [5.399, 7.464, 18.507], [3.537, 10.449, 20.598], [7.251, 5.363, 20.612], [1.927, 5.483, 24.058], [0.204, 7.948, 20.789], [7.173, 2.889, 22.982], [7.084, 4.963, 17.394], [9.063, 5.992, 16.989], [8.925, 5.483, 24.06], [9.176, 7.69, 18.699], [10.476, 0.097, 20.181], [5.431, 0.221, 24.074], [1.932, 1.478, 22.493], [0.23, 3.993, 19.19], [8.928, 9.26, 22.668], [1.931, 0.221, 24.071], [1.621, 2.436, 18.812], [1.869, 1.137, 20.358], [3.61, 9.02, 18.993], [2.325, 4.878, 19.494], [1.196, 1.306, 16.632], [6.291, 1.215, 15.026], [7.607, 2.751, 14.99], [7.675, 7.492, 16.414], [3.607, 8.664, 16.898], [8.961, 2.682, 18.876], [5.811, 6.3, 16.545], [10.425, 7.301, 16.019], [7.42, 7.88, 10.856], [8.97, 5.129, 18.902], [1.34, 7.692, 11.805], [1.971, 6.399, 16.194], [9.318, 9.088, 15.155], [6.159, 3.82, 13.055], [5.146, 8.066, 14.896], [9.118, 4.832, 15.446], [7.182, 9.127, 18.281], [2.627, 4.093, 14.895], [5.883, 10.139, 16.294], [3.743, 10.386, 14.894]]}, "structure_after_r2SCAN": {"cell_angstrom": [10.5, 10.5, 30.0], "elements": "Si O Si Si Si O O Si O O Si O O O O O Si O Si O O O O Si O Si Si O O O O Si O O O Si Si Si O O O Si Si Si Si O Si O O O O O O Si O O Si O O O O O O O O O Si O O Si O O Hf Hf O O O O Hf O Hf O O O O O O O Hf O O O O Hf Hf O O O Hf Hf O O Hf Hf O O O Hf O O O O O O O Hf Hf O Hf O O O O O O O O Hf O Hf O Hf Hf O O Hf O Hf O Hf O Hf Hf O Nd In O O O O In O O O Nd Nd Nd Nd O O Nd O O O", "tags": "00010100000110000111010101100011010000111011011010101100001101001110101121222121112211121121222212212221221122112221221111221112121121122122111111111111111111111111", "positions_angstrom": [[4.517, 4.554, 6.49], [3.075, 4.313, 7.183], [4.161, 9.939, 6.507], [3.988, 9.716, 11.458], [8.043, 7.101, 6.573], [1.459, 3.619, 12.357], [4.951, 3.144, 5.834], [3.866, 0.668, 8.988], [1.1, 3.578, 8.85], [8.564, 9.489, 8.939], [5.426, 1.963, 6.85], [7.762, 10.411, 11.257], [10.302, 2.617, 15.65], [9.339, 2.092, 8.578], [1.422, 2.11, 6.743], [8.844, 5.83, 5.976], [1.598, 0.598, 7.323], [5.367, 9.648, 12.324], [2.719, 3.359, 13.285], [4.227, 0.536, 10.535], [9.036, 8.365, 6.635], [6.263, 1.517, 12.867], [6.899, 2.22, 7.416], [4.608, 6.968, 13.737], [2.257, 0.732, 8.802], [6.553, 6.647, 11.274], [8.518, 9.13, 10.543], [7.51, 6.721, 8.07], [4.508, 1.939, 8.204], [8.569, 0.456, 6.681], [1.155, 10.201, 14.7], [3.933, 3.802, 15.794], [5.689, 4.797, 7.597], [7.35, 5.472, 11.975], [2.621, 10.382, 6.288], [6.006, 6.187, 8.369], [9.541, 4.578, 6.692], [8.461, 1.982, 7.197], [2.685, 10.074, 12.486], [5.781, 6.096, 9.945], [9.966, 8.849, 11.205], [9.264, 9.726, 7.471], [9.222, 3.471, 14.827], [4.619, 9.406, 15.7], [1.624, 3.633, 7.297], [5.275, 5.69, 14.524], [6.76, 10.513, 12.511], [5.227, 0.574, 6.036], [9.536, 3.686, 13.254], [0.638, 4.596, 6.433], [7.538, 10.101, 13.916], [5.017, 7.252, 7.648], [2.403, 1.861, 13.975], [2.464, 0.247, 13.916], [9.304, 4.631, 8.325], [4.519, 5.859, 5.499], [5.155, 7.275, 6.022], [0.322, 10.137, 7.516], [3.364, 8.432, 10.773], [5.19, 3.055, 15.168], [6.736, 7.377, 5.638], [0.276, 5.879, 12.051], [4.384, 8.617, 5.601], [4.37, 9.854, 8.147], [4.093, 3.586, 12.562], [9.832, 3.643, 10.774], [10.505, 4.307, 12.105], [8.979, 3.137, 6.175], [2.992, 7.121, 13.824], [10.008, 3.449, 9.21], [5.303, 7.037, 12.303], [7.221, 8.049, 20.601], [3.701, 3.029, 22.85], [1.822, 6.714, 20.265], [8.944, 1.618, 22.364], [3.703, 1.657, 24.324], [1.954, 4.147, 22.547], [1.992, 10.433, 18.474], [0.202, 3.032, 22.845], [5.126, 4.997, 19.42], [5.488, 1.269, 20.147], [3.718, 7.77, 20.539], [5.449, 1.618, 22.364], [3.699, 6.917, 24.295], [3.32, 2.734, 16.875], [0.168, 5.558, 20.542], [3.658, 2.662, 20.523], [1.956, 9.404, 22.536], [5.631, 6.739, 20.215], [4.056, 5.093, 16.851], [7.201, 4.477, 24.368], [0.241, 2.774, 20.773], [3.698, 4.475, 24.37], [0.204, 8.287, 22.816], [5.449, 5.625, 23.934], [8.95, 4.144, 22.553], [7.426, 0.366, 19.875], [3.707, 9.713, 24.354], [8.954, 0.362, 23.942], [0.253, 9.24, 18.751], [5.449, 4.145, 22.558], [0.203, 4.477, 24.362], [7.204, 8.284, 22.82], [3.731, 3.704, 18.704], [0.2, 6.917, 24.288], [5.447, 6.872, 22.342], [1.822, 7.828, 18.554], [8.953, 6.723, 20.256], [5.458, 9.402, 22.539], [1.954, 6.877, 22.338], [5.231, 10.323, 18.746], [9.805, 10.157, 17.218], [7.198, 1.659, 24.325], [0.206, 9.714, 24.354], [0.203, 1.658, 24.315], [8.921, 1.595, 20.284], [3.705, 8.284, 22.817], [7.198, 6.917, 24.296], [7.146, 4.102, 19.001], [0.595, 5.266, 17.351], [5.602, 2.614, 18.653], [7.166, 2.762, 20.758], [8.945, 6.873, 22.338], [7.208, 9.714, 24.359], [5.48, 7.626, 18.378], [3.545, 10.607, 20.484], [7.282, 5.529, 20.473], [1.953, 5.625, 23.926], [0.238, 8.11, 20.669], [7.199, 3.031, 22.851], [7.096, 5.142, 17.297], [9.15, 6.192, 16.856], [8.951, 5.625, 23.928], [9.198, 7.88, 18.597], [10.505, 0.267, 20.068], [5.456, 0.363, 23.943], [1.957, 1.62, 22.362], [0.258, 4.168, 19.03], [8.954, 9.402, 22.536], [1.957, 0.363, 23.94], [1.632, 2.59, 18.66], [1.888, 1.316, 20.221], [3.634, 9.199, 18.897], [2.355, 5.029, 19.395], [1.371, 1.436, 16.516], [6.366, 1.31, 14.987], [7.769, 2.773, 14.87], [7.764, 7.699, 16.31], [3.61, 8.783, 16.803], [8.967, 2.864, 18.763], [5.887, 6.486, 16.405], [10.508, 7.458, 15.864], [7.461, 7.919, 10.86], [9.006, 5.304, 18.764], [1.401, 7.785, 11.742], [2.069, 6.614, 16.116], [9.393, 9.274, 15.109], [6.269, 3.877, 13.081], [5.17, 8.121, 14.858], [9.063, 4.983, 15.379], [7.205, 9.256, 18.173], [2.731, 4.239, 14.745], [5.929, 10.209, 16.248], [3.813, 10.493, 14.822]]}, "notes_on_the_results": {"known_limit": "Where our DFT code holds a lanthanide's 4f shell in the core, it uses pslibrary's PAW files with an added f projector. That projector was set by agreement with VASP, so a repeat in VASP isn't wholly independent. "}, "run_times": ["melt and quench of 2 cells with the learned potential PET-MAD, 64 runs (164 atoms): 2,383 to 6,488 s each on 4 vCPUs (AMD EPYC, Intel Xeon).", "r²SCAN relaxation in our DFT code, 128 runs (164 atoms): 178 to 1,226 s each on 16 vCPUs (AMD EPYC, Intel Xeon).", "HSE06 single point in our DFT code, 4 runs (164 atoms): 500 to 1,017 s each on 16 vCPUs (AMD EPYC, Intel Xeon)."]}